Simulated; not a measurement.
{"formula": "RbCe(SO4)2·H2O", "space_group": "P2_1/c", "property": "band gap", "method": {"name": "HSE06, without phonons or spin–orbit coupling", "program": "dft", "known_error": "We have no test on such magnets, and in our tests on 44 magnetic insulators of 3d metals HSE06 missed the measured gap by 0.7 eV on average."}, "notes": ["Coordinates of k are in the reciprocal axes of the conventional cell.", "The remaining notes are on the crystal's structure and ground state.", "r²SCAN+U can choose the wrong magnetic order, or give one to a crystal that really has none."], "caution": "The crystal's structure or ground state is in some doubt; see the notes after the results.", "structure": {"cell": {"a": 10.279, "b": 8.631, "c": 10.451, "beta": 118.59}, "sites": [["Rb", "4e", 0.2154, 0.1853, 0.189], ["Ce", "4e", 0.2658, 0.6595, 0.0343], ["H", "4e", 0.2761, 0.5178, 0.4232], ["H", "4e", 0.4023, 0.4951, 0.5825], ["S", "4e", 0.0516, 0.6318, 0.1769], ["S", "4e", 0.4792, 0.6862, 0.8905], ["O", "4e", 0.0546, 0.7447, 0.0709], ["O", "4e", 0.0692, 0.7112, 0.3089], ["O", "4e", 0.0918, 0.0496, 0.3897], ["O", "4e", 0.1779, 0.5239, 0.2141], ["O", "4e", 0.3051, 0.5415, 0.5248], ["O", "4e", 0.3317, 0.6107, 0.8305], ["O", "4e", 0.4084, 0.0795, 0.6086], ["O", "4e", 0.4684, 0.68, 0.2963], ["O", "4e", 0.4807, 0.2389, 0.4609]], "relaxed_in": "r²SCAN+U (U = 1 eV on Ce)", "starting_structure": "a measured one from the Crystallography Open Database"}, "values": {"band_gap_eV": 4.8, "gap_type": "direct", "valence_top_at": "zone-boundary point k = (0.5, 0, 0)", "conduction_bottom_at": "zone-boundary point k = (0.5, 0, 0)", "least_direct_gap_eV": 4.8, "sizes_of_the_largest_moments_within_atomic_spheres_μB": {"Ce": 0.95}}, "ground_state": {"method": "r²SCAN+U", "program": "dft", "energy_above_hull_meV_per_atom": 0, "band_gap_eV": 2.02, "magnetic_order": "ferromagnetic", "kind_of_order_is_decided_in_this_method": false}, "notes_on_the_results": {"notes": ["Both edges belong to the majority spin.", "The valence bands are as high at Γ, to within 0.01 eV.", "The remaining notes are on the crystal's structure and ground state.", "The magnetic order is undecided, since the lowest states are too close to rank with confidence."]}, "run_times": {"this_property": ["HSE06 single point with band energies (60 atoms, 8 k-points, bands at 4 k-points, spin-polarised): 17 min on 32 vCPUs (AMD EPYC)."]}}